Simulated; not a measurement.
{"formula": "VFe2Pd9", "space_group": "P4/mmm", "property": "electric field gradients and quadrupole couplings", "method": {"name": "r²SCAN", "program": "our DFT code", "known_error": "In our tests on 74 crystals, none a known magnet or with a U, 83 quadrupole couplings lay typically 10% from the measured ones, but small ones can be far off, and in four salts with nearly degenerate d orbitals Fe's Mössbauer splittings were mostly 1.6 to 3 times too large."}, "notes": ["The gradients are for atoms at rest. Vzz is the tensor's principal value of largest size. A coupling is the size of eQVzz/h, for the isotope's tabulated quadrupole moment Q (Stone, IAEA, INDC(NDS)-0833, 2021). A site's number counts its element's sites in the structure's order.", "The gradients are those of the magnetic state, whose order, uneven filling of the orbitals or slight distortion can give a site a gradient or an asymmetry that the structure's symmetry forbids. Where it makes a site's atoms differ, the largest is given. An NQR line leaves out the hyperfine field of that order, which would split it.", "The remaining notes are on the crystal's structure and ground state.", "r²SCAN puts the magnetic metals Cr, Fe and Co too low in energy beside many of their compounds, so one that has been made can seem unstable, most of all where that element is among its competing phases.", "r²SCAN can give a metal moments that are too large, or that the real one lacks, and can choose the wrong order."], "caution": "Some of these results are doubtful; see the notes after them.", "values": {"sites": {"V": {"Vzz_1e21_V_per_m2": -1.77, "asymmetry": 0.0, "Vzz_axis": "along c", "isotope": "51V", "quadrupole_coupling_size_MHz": 2.23, "highest_NQR_line_MHz": 0.477}, "Fe": {"Vzz_1e21_V_per_m2": 0.49, "asymmetry": 0.0}, "Pd1": {"Vzz_1e21_V_per_m2": -7.99, "asymmetry": 0.0, "isotope": "105Pd", "quadrupole_coupling_size_MHz": 128, "highest_NQR_line_MHz": 38.3}, "Pd2": {"Vzz_1e21_V_per_m2": -2.58, "asymmetry": 0.38, "isotope": "105Pd", "quadrupole_coupling_size_MHz": 41.1, "highest_NQR_line_MHz": 12.0}, "Pd3": {"Vzz_1e21_V_per_m2": -3.28, "asymmetry": 0.0, "isotope": "105Pd", "quadrupole_coupling_size_MHz": 52.4, "highest_NQR_line_MHz": 15.7}, "Pd4": {"Vzz_1e21_V_per_m2": -4.93, "asymmetry": 0.02, "isotope": "105Pd", "quadrupole_coupling_size_MHz": 78.7, "highest_NQR_line_MHz": 23.6}}}, "structure": {"cell": {"a": 3.855, "c": 11.655}, "sites": [["V", "1a", 0, 0, 0], ["Fe", "2g", 0, 0, 0.3348], ["Pd", "1c", 0.5, 0.5, 0], ["Pd", "2e", 0, 0.5, 0.5], ["Pd", "2h", 0.5, 0.5, 0.3332], ["Pd", "4i", 0, 0.5, 0.1666]], "relaxed_in": "r²SCAN", "starting_structure": "a calculated one from the Alexandria database"}, "ground_state": {"method": "r²SCAN", "program": "our DFT code", "energy_above_hull_meV_per_atom": 8, "magnetic_order": "ferromagnetic"}, "notes_on_the_results": {"notes": ["By Löwdin's projections, V's d orbitals hold 3.68 electrons, and dxy + dx²−y² − (dxz + dyz)/2 − dz² is −0.11, with z along the axis of Vzz. These counts move charge from anions to cations, so they compare only between sites with like neighbours, and to about 0.03 electron. A positive imbalance makes Vzz more positive, but uneven p orbitals, which aren't counted, often outweigh it.", "The gradient at Pd1, Pd2, Pd3 and Pd4 is what is left of large parts that cancel. In our repeats of gradients over 0.3 × 10²¹ V/m² that passed our other checks, our DFT code's and VASP's sizes differed by over a quarter at 3 of 36 sites of Pd and 12 of 55 of Pt.", "At Fe, Pd1, Pd2, Pd3 and Pd4, a coarser mesh of k-points may change the gradient by up to a quarter, or by 0.04 × 10²¹ V/m² where it is small."]}, "run_times": {"this_property": ["Our DFT code, r²SCAN single point with electric field gradients, 2 runs (12 atoms, spin-polarised): 29 s (486 k-points) and 56 s (1,152 k-points) on 16 vCPUs (AMD EPYC).", "Our DFT code, r²SCAN single point (12 atoms, 648 k-points, spin-polarised): 43 s on 16 vCPUs (AMD EPYC).", "Together these used 34 vCPU-minutes."]}}